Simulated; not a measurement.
{"film": "amorphous In–Ga–Zn oxide (In:Ga:Zn = 1:2:1)", "defect": "an oxygen vacancy", "method": "Plane-wave PAW DFT in VASP 6.6.1, with the potentials In_d, Ga_d_GW, Zn, O and H, at 450 eV, in a periodic amorphous cell of about 72 metal atoms, made self-consistent at the one k-point (¼, ¼, ¼). Each run begins with a rough one in PBEsol, which in a charged cell gives a BRMIX warning, as it starts from neutral atoms. Every run is a single point at a structure that r²SCAN relaxed in our DFT code, in a cell that a learned potential had quenched. A defect's structure is a minimum from a search about one site. It needn't be the lowest there, nor its charge the stable one. The cell has one defect for about 100 O, and a uniform background cancels any charge. Its O are matched to the perfect film's by the least movement, which also names any vacant site, and a distance from the defect is from the nearest of that site and its H. The O K edge is the absorption of X-rays by one O's 1s electron, in the dipole approximation, as the mean of three polarisations. The cell is made self-consistent, without spin, with a whole 1s electron or half of one taken from that O and from the cell, in the meta-GGA r²SCAN or LAK. With that density held, the empty levels are found at four special k-points. A line's energy is its level, plus the cost in total energy of the whole hole in the same functional, plus one constant for each method, which puts crystalline ZnO's highest peak at 537.6 eV, the median of seven published spectra, which span 1.1 eV. Lines are Gaussians, 1 eV wide at half height, and there are no vibrations or excitations of a second electron. Everything is for 528 to 548 eV. The edge is where the cross-section first reaches 0.25 Mb, the mean energy is weighted by it, and a peak is a maximum that stands out by 3% of the highest. An initial-state shift is the depth of r²SCAN's 1s level with no hole, less the mean in the perfect cell. For that, the levels of the half of the atoms that lie furthest from the defect are aligned with the perfect cell's. The O is the hydroxyl's, or at a vacancy the one within 4 Å whose level the vacancy changes most, up or down. It's compared with the O at the same site of the perfect film. A film's spectrum would be the mean over all its O. The initial-state shifts aren't corrected for the charged defect's periodic images or background. In, Ga and Zn count as bonded to O within 2.65, 2.35 and 2.5 Å, and to H within 2.45, 2.2 and 2.25, and H to O within 1.3.", "film's_making": "The film is modelled by 8 cubic, periodic and stoichiometric cells of 171 atoms, with no surface and no hydrogen of their own. A learned potential cooled each from a melt, at 10 K/ps from 1,900 to 700 K, at no pressure. r²SCAN relaxed the cells to zero pressure, though a cube keeps a shear stress of about 1 GPa, and aged them: it put a vacancy (neutral, and +2) or a proton at each O, or a hydride beside each metal atom, relaxed, undid that and relaxed again, and kept any form that was over 0.04 eV lower with no O–O or metal–metal bond. A wider search can still find lower ones. A sputtered or ALD film isn't made so, and its structure may differ.", "known_errors": "At three sites in r²SCAN with a whole hole, a 3×3×3 mesh in place of the four k-points changed the cross-section by 1% on average, and moved the edge and peaks by at most 0.1 eV, though a faint peak can come or go. No larger cell was tried, and no second code has repeated a spectrum.", "lab_check": "Six measured peaks of crystalline β-Ga₂O₃, In₂O₃ and Mg(OH)₂ were compared with our nearest ones. On the scale that we had fixed beforehand, from the highest peaks of ZnO and MgO, r²SCAN's with a whole hole were 1.0 eV off on average, or 30% of the peaks' spacing, which misses our bar of 15%. That matched different peaks of MgO, so after seeing the spectra we set the scale here on ZnO alone. On it the miss is 0.5 eV (15%) with a whole hole in either functional, which is no fresh test. Half a hole does as well on the oxides, but gives no separate first peak in the hydroxide. The heights weren't checked, and we found no measured spectrum of a film like these or of a defect.", "series": "O K edges: oxygen vacancies in amorphous In–Ga–Zn oxide (In:Ga:Zn = 1:2:1)", "cell": {"name": "cell 2, site 98", "atoms_with_no_defect": "In18 Ga36 Zn18 O99", "side_Å": 12.88, "film's_density_g/cm³": 5.66}, "charge": "+2", "metals_about_the_vacant_site_in_the_perfect_film": "InGa2", "atoms_within_4_Å_of_the_defect_or_described_below,_by_their_numbers_in_this_cell,_xyz_in_Å": "the vacant site: 0.00 0.00 0.00; O 106: -0.01 -1.09 -1.20; In 15: 1.53 -0.91 0.09; O 95: 1.04 1.56 -0.98; Ga 20: -1.80 -0.96 -0.57; O 82: -2.62 0.63 -0.08; O 145: -0.72 -0.77 2.68; Ga 49: 0.88 2.74 0.48; O 87: 1.17 1.79 2.04; O 163: -1.79 -2.40 0.59; O 111: 1.03 -2.71 1.18; Zn 67: 0.01 1.78 -2.63; O 150: 2.75 -0.63 1.71; Ga 44: -0.50 -1.34 -3.02; Ga 41: -0.56 -2.57 2.17; Zn 69: -2.22 2.46 -0.80; O 144: -2.26 -1.31 -2.34; O 99: -0.86 3.46 0.37; O 81: 0.34 0.13 -3.74; O 153: 3.24 -1.79 -0.67; O 158: -1.94 1.87 -2.82; Ga 40: 2.80 0.91 2.63", "about_this_form": ["The perfect film here is a lower form of the cell, to which the search for this defect led."], "O": "atom 99", "is": "the most changed O within 4 Å", "neighbours_(and_how_many_O_each_metal_has)": "Ga at 1.88 Å (4 O), Zn at 2.03 Å (4 O), Zn at 2.05 Å (4 O)", "from_the_defect_Å": 3.58, "in_the_perfect_film": "Ga at 1.82 Å (4 O), Zn at 1.92 Å (4 O), Zn at 1.93 Å (4 O)", "moved_from_there_Å": 0.75, "initial-state_shift_in_r²SCAN_eV": 0.72, "of_which_the_change_from_the_perfect_film_eV": 1.01, "absorption_in_the_perfect_film": {"cross-section_in_Mb_at_every_0.5_eV_from_528_eV": {"r²SCAN, whole hole": "0.00 0.00 0.00 0.00 0.00 0.01 0.03 0.08 0.17 0.31 0.56 0.88 1.06 1.12 1.06 0.94 0.76 0.73 0.80 0.83 0.74 0.63 0.54 0.51 0.46 0.44 0.46 0.44 0.39 0.37 0.36 0.37 0.42 0.46 0.47 0.47 0.49 0.50 0.46 0.41 0.39", "r²SCAN, half a hole": "0.00 0.00 0.00 0.00 0.00 0.02 0.05 0.10 0.18 0.30 0.47 0.65 0.86 1.08 1.14 0.94 0.82 0.94 1.09 1.07 0.96 0.82 0.73 0.64 0.58 0.61 0.59 0.51 0.48 0.44 0.43 0.48 0.52 0.54 0.53 0.54 0.57 0.56 0.51 0.48 0.49", "LAK, whole hole": "0.00 0.00 0.00 0.00 0.00 0.01 0.03 0.09 0.19 0.34 0.63 0.94 1.08 1.09 1.03 0.90 0.74 0.70 0.76 0.77 0.68 0.58 0.50 0.48 0.43 0.42 0.45 0.43 0.38 0.36 0.35 0.36 0.40 0.44 0.46 0.46 0.48 0.49 0.44 0.40 0.38"}, "peaks_in_eV_(and_Mb)": {"r²SCAN, whole hole": "534.4 (1.12), 537.3 (0.84), 546.3 (0.50)", "r²SCAN, half a hole": "534.8 (1.15), 537.2 (1.11), 540.6 (0.62), 546.2 (0.57)", "LAK, whole hole": "534.3 (1.10), 537.3 (0.79), 541.1 (0.45), 546.3 (0.49)"}, "edge_eV": {"r²SCAN, whole hole": 532.32, "r²SCAN, half a hole": 532.33, "LAK, whole hole": 532.24}, "mean_energy_eV": {"r²SCAN, whole hole": 538.87, "r²SCAN, half a hole": 539.2, "LAK, whole hole": 538.79}}, "absorption_with_the_defect": {"cross-section_in_Mb_at_every_0.5_eV_from_528_eV": {"r²SCAN, whole hole": "0.00 0.00 0.00 0.00 0.00 0.00 0.01 0.04 0.12 0.32 0.70 1.30 1.69 1.53 1.14 0.77 0.59 0.55 0.62 0.71 0.69 0.58 0.49 0.46 0.46 0.43 0.40 0.39 0.39 0.40 0.41 0.43 0.46 0.46 0.41 0.35 0.32 0.31 0.29 0.30 0.30", "r²SCAN, half a hole": "0.00 0.00 0.00 0.00 0.00 0.00 0.02 0.07 0.16 0.30 0.56 1.03 1.45 1.61 1.46 1.12 0.83 0.75 0.84 0.93 0.87 0.74 0.65 0.65 0.61 0.54 0.52 0.49 0.48 0.49 0.50 0.53 0.58 0.55 0.46 0.40 0.37 0.34 0.35 0.36 0.36", "LAK, whole hole": "0.00 0.00 0.00 0.00 0.00 0.00 0.02 0.05 0.15 0.38 0.82 1.42 1.66 1.41 1.04 0.70 0.55 0.53 0.60 0.66 0.63 0.54 0.46 0.44 0.45 0.42 0.39 0.38 0.38 0.40 0.41 0.44 0.46 0.44 0.39 0.33 0.31 0.30 0.29 0.30 0.30"}, "peaks_in_eV_(and_Mb)": {"r²SCAN, whole hole": "534.1 (1.70), 537.7 (0.72), 544.2 (0.47)", "r²SCAN, half a hole": "534.5 (1.61), 537.5 (0.94), 544.1 (0.58)", "LAK, whole hole": "533.9 (1.67), 537.6 (0.66), 544.0 (0.46)"}, "edge_eV": {"r²SCAN, whole hole": 532.37, "r²SCAN, half a hole": 532.35, "LAK, whole hole": 532.27}, "mean_energy_eV": {"r²SCAN, whole hole": 538.26, "r²SCAN, half a hole": 538.53, "LAK, whole hole": 538.18}}, "change_from_the_perfect_film_eV": {"edge": {"r²SCAN, whole hole": 0.05, "r²SCAN, half a hole": 0.02, "LAK, whole hole": 0.03}, "mean energy": {"r²SCAN, whole hole": -0.61, "r²SCAN, half a hole": -0.67, "LAK, whole hole": -0.61}}, "run_times": ["r²SCAN ground state, with core levels and field gradients, in VASP, 2 runs (170 to 171 atoms): 495 to 732 s each on 16 vCPUs (AMD EPYC).", "r²SCAN single point with a core hole, and its absorption at that density, in VASP, 2 runs (170 to 171 atoms): 2,315 to 3,302 s each on 16 vCPUs (AMD EPYC).", "r²SCAN single point with half a core hole, and its absorption at that density, in VASP, 2 runs (170 to 171 atoms): 2,360 to 3,043 s each on 16 vCPUs (AMD EPYC).", "LAK single point with a core hole, and its absorption at that density, in VASP, 2 runs (170 to 171 atoms): 2,126 to 3,237 s each on 16 vCPUs (AMD EPYC, Intel Xeon).", "LAK ground state, with core levels and field gradients, in VASP, 2 runs (170 to 171 atoms): 1,060 to 1,106 s each on 16 vCPUs (AMD EPYC)."]}